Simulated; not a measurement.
{"formula": "Mg2NiIn2", "space_group": "Ibam", "property": "orbital make-up of the electronic states", "method": {"name": "r²SCAN, with Löwdin's projections of the states", "program": "our DFT code", "known_error": "In our tests on 61 crystals, our DFT code and VASP agreed within 0.05 eV on a centre and 1 point on a share nine times in ten, but another choice of orbitals often changes a share by 10 to 60% of itself, and typically moves a centre by 0.1 eV, or by 0.3 for an early metal's d and 0.7 for a metal's p."}, "notes": ["Our DFT code projects the states on free atoms' orbitals, made orthogonal by Löwdin's method, and our own script averages over energy, so counts and shares are approximate.", "A shell's centre is the mean energy of the middle 80% of its filled states, over all its element's atoms, and its marks are the means around their 10% and 90% points. Its count includes its share of the bonds, so a formally empty shell has one too.", "Energies are from the Fermi level, and states are counted down to −12 eV, or −17 for In 5s and In 5p. A shell may have gaps between its marks, so its centre is a mean and needn't be a level. Weight in a distant band can pull a mark far out, and the centre too.", "Densities of states are of both spins, and are converged to about 5%, except beside narrow peaks and in dips. Those at the Fermi level are averaged over about 0.1 eV, so beside a steep edge they take in its tail.", "The rest of the states lies in shells that aren't named, such as most elements' outer s, or in no orbital, as between the atoms. Most metals' empty p shells aren't projected on, so their neighbours' counts and shares take in part of that weight.", "These states are calculated without spin–orbit coupling, which would split In 5p."], "values": {"filled_shells": {"Ni 3d": {"electrons_per_atom": 9.0, "centre_eV": -1.82, "lower_mark_eV": -2.9, "upper_mark_eV": -1.0}, "In 5s": {"electrons_per_atom": 1.4, "centre_eV": -5.54, "lower_mark_eV": -8.5, "upper_mark_eV": -1.5}, "In 5p": {"electrons_per_atom": 2.7, "centre_eV": -3.0, "lower_mark_eV": -6.8, "upper_mark_eV": -0.5}}, "states_at_the_fermi_level_per_eV_per_atom": 0.49, "mean_states_per_eV_per_atom_in_ranges_from_the_fermi_level": {"−1.5 to 0 eV": 0.64, "−0.3 to 0 eV": 0.47, "0 to 0.3 eV": 0.45, "0 to 1.5 eV": 0.38}, "shares_at_the_fermi_level_percent": {"In 5p": 48, "Ni 3d": 19, "In 5s": 9, "the rest": 25}, "states_at_the_fermi_level_per_eV_per_atom_of_its_element": {"Ni 3d": 0.45, "In 5s": 0.11, "In 5p": 0.58}}, "structure": {"cell": {"a": 6.282, "b": 12.008, "c": 5.379}, "sites": [["Mg", "8j", 0.1634, 0.1697, 0], ["Ni", "4a", 0, 0, 0.25], ["In", "8j", 0.1777, 0.4156, 0]], "relaxed_in": "r²SCAN", "starting_structure": "a calculated one from the Alexandria database"}, "ground_state": {"method": "r²SCAN", "program": "our DFT code", "energy_above_hull_meV_per_atom": 53, "magnetic_order": "none"}, "notes_on_the_results": {"notes": ["Within 1.5 eV of the Fermi level the density of states, per eV and atom and averaged over about 0.1 eV, is highest (1.37) at −1.20 eV. It stays above half of that from −2.53 to −1.02 eV, which reaches beyond those 1.5 eV. Within 1.5 eV of the Fermi level it is lowest (0.31) at +1.25 eV."]}, "run_times": {"this_property": ["Our DFT code, r²SCAN single point with density of states (10 atoms, 7×7×7 k-mesh, 14×14×14 k-mesh for the density of states): 32 s on 16 vCPUs (AMD EPYC)."]}}